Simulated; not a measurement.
{"title": "CBr₄(g) → CBr₃* + Br*, at the two atoms of one dimer (bare Ga and bare P) on GaP(001)-2×4 with mixed dimers", "sort": "dissociative adsorption", "process": "epitaxy on GaP from the vapour, or its doping, pretreatment or contamination", "equation": "CBr₄(g) → CBr₃* + Br*", "surface": "GaP(001)-2×4 with mixed dimers: one Ga–P dimer on a whole layer of paired Ga atoms. It is clean. The site is the two atoms of one dimer (Ga and P), which are bare. In the equation, * marks a group on the surface.", "molecules": ["carbon tetrabromide"], "series": [{"series": "dissociative adsorption, as the crystal changes (reaction: CBr₄(g) → CBr₃* + Br*; face: (001)-2×4 with mixed dimers; cover of the other sites: none; site: the two atoms of one dimer)", "what_changes": "the crystal", "here": "GaP, at the two atoms of one dimer (bare Ga and bare P)"}, {"series": "dissociative adsorption, as the reaction changes (crystal: GaP; face: (001)-2×4 with mixed dimers; cover of the other sites: none; at the two atoms of one dimer (bare Ga and bare P))", "what_changes": "the reaction", "here": "CBr₄(g) → CBr₃* + Br*"}, {"series": "dissociative adsorption, as the face changes (reaction: CBr₄(g) → CBr₃* + Br*; crystal: GaP; cover of the other sites: none)", "what_changes": "the face", "here": "(001)-2×4 with mixed dimers, at the two atoms of one dimer (bare Ga and bare P)"}], "method": {"slab": "The slab has 7 atomic layers, and was built at the bulk's r²SCAN+rVV10 lattice constants. Its lowest two layers are held, as is the underside's ending of H on three dangling bonds in four. The top's reconstruction and cover were chosen, and weren't tested against others. For this record DFT relaxed all but the 56 held atoms of the slab's 124 (Ga₅₀P₅₀H₂₄), in a periodic cell of 15.38 by 15.38 Å at 90° (2.36 nm²) that is 27.5 Å high.", "dft": "Plane-wave PAW DFT in our DFT code, with a cutoff of 510 eV (around which the plane waves fade out), the single k-point (0.25, 0.25), Gaussian smearing of 0.02 eV and a dipole correction. Each gas is one molecule in a box, at the same cutoff. Structures were converged on r²SCAN+rVV10's own forces, to 0.03 eV/Å unless a doubt says otherwise, by our optimiser, in which a learned potential only chooses the next point. Each energy is then a single point with a search for lower electronic states, magnetic ones included. The values in HSE06-D3(BJ), rev-vdW-DF2, RPBE and ωB97M-V are such single points on r²SCAN+rVV10's structures, and not those methods' own minima or saddles. RPBE has no dispersion term, so can put a state that dispersion binds, as it does a large adsorbed molecule, far too high.", "search": "Paths were searched with the potential PET-MAD (PET-MAD-S 1.6, learned from r²SCAN without spin), with D3(BJ) added. From 2 choices of reacting atoms it relaxed 324 poses with the bonds half made, tried to climb from 7 of them to saddles, and drove the bonds from 78 other starts, and found 9 paths, repeats included. The choices were of these sorts: CBr₃ goes to the Ga atom and Br to the P atom; CBr₃ goes to the P atom and Br to the Ga atom. One of the lowest paths was then tried in DFT. A path, or another reaction altogether, may exist.", "zero_point_terms": "They are harmonic, from the vibrations of 11 atoms at and around the reacting bonds, with all the others held. Each is for r²SCAN+rVV10's own states, and needn't suit a method whose value is between others.", "warnings": "The optimiser's points go through the program's interface for dynamics, which can warn of a trajectory's energy whenever the search jumps to an unrelated structure. A real change of electronic state at a given structure shows against its single point, and is then listed as a doubt."}, "known_errors": ["This sort of step missed our check against measurements. Against 3 measured activation energies of hydrides' and HCl's sticking on Si(001) and Ge(001), with zero-point terms added and the lowest of our mechanisms for each, r²SCAN+rVV10 was off by 0.33 eV on average (98% of their mean size), and too low in each. On the same structures the error was 0.26 eV (77%) in HSE06-D3(BJ), 0.21 eV (62%) in rev-vdW-DF2, 0.19 eV (57%) in RPBE. An apparent activation energy of sticking is only a rough measure of the saddle's energy from the gas.", "In 94 random steps of this kind, a second search with two to four times the tries found a path more than 0.1 eV lower, or one with no barrier, in 6, where barriers averaged 1.0 eV. Six slower ones hadn't ended, and neither search can find a mechanism that wasn't among its routes.", "On our structures, mostly of non-metals, VASP's single points repeated 133 of r²SCAN+rVV10's barriers to 0.008 eV on average (1% of their mean size), and 159 reaction energies to 0.012 eV (1%). A finer k-mesh moved such values by under 0.01 eV on average (under 1%), and by 0.17 eV at most.", "Energies are electronic ones, extrapolated to no smearing, with no zero-point, thermal or entropy terms and no spin–orbit coupling. They hold for this slab and coverage, and the slab's size wasn't varied for this case."], "reacting_bonds": {"where_the_product's_search_began": "CBr₃ goes to the P atom and Br to the Ga atom", "bonds_to_form": ["C125–P3", "Br126–Ga2"], "bonds_to_break": ["C125–Br126"]}, "outcome": "No path for this step was found, so the barrier is unknown. One search ended thus: “It reacted in another way first.” The product is the lowest that a separate search with the potential found, relaxed by DFT.", "values": [{"quantity": "barrier", "definition": "No path was found.", "eV": null}, {"quantity": "adsorption energy", "definition": "The energy of the adsorbed complex less that of the reactants apart. It's negative where the gas binds, before it reacts. Only places near the reacting sites were searched.", "eV": {"r²SCAN+rVV10": -0.77, "HSE06-D3(BJ)": -0.85, "rev-vdW-DF2": -0.69, "RPBE": -0.02, "ωB97M-V": -0.51}, "agreement": "The slab's 4 methods with dispersion agree on the sign, and span 0.34 eV, or 44% of r²SCAN+rVV10's value.", "zero_point_term_to_add_eV": {"r²SCAN+rVV10": 0.0}}, {"quantity": "reaction energy", "definition": "The energy of the surface after the step less that of the reactants apart. It's negative where the step releases energy.", "eV": {"r²SCAN+rVV10": -2.75, "HSE06-D3(BJ)": -2.98, "rev-vdW-DF2": -2.48, "RPBE": -1.57, "ωB97M-V": -2.74}, "agreement": "The slab's 4 methods with dispersion agree on the sign, and span 0.50 eV, or 18% of r²SCAN+rVV10's value. RPBE, without dispersion, has the same sign as r²SCAN+rVV10.", "zero_point_term_to_add_eV": {"r²SCAN+rVV10": 0.02}}], "states": {"about": "All of these are r²SCAN+rVV10's, unless a key names another method. An atom's number is its place in the cell, and a bonded neighbour is any atom within about 1.3 times the sum of the covalent radii, which at a saddle can be a mere contact. Energies count from the surface before the step, with any arriving gas far away. A slab's gap and edges are those of the whole thin slab at its k-points, surface states and underside included, so they aren't the material's own. Those points omit Γ, so they can overstate even the slab's gap, and serve only to compare states. Where a molecule has no bound empty level, its LUMO is a state of its box. The dipole is the whole cell's, and is positive where its positive end is on top.", "in_order": [{"state": "the surface before the step", "is": "a minimum", "bonded_neighbours_Å": {"Ga2": "P3 2.37, Ga11 2.51, Ga10 2.51", "P3": "Ga2 2.37, Ga15 2.39, Ga14 2.39"}, "bader_charges_e": {"Ga2": 0.42, "P3": -0.79}, "gap_eV": {"r²SCAN+rVV10": 1.48, "HSE06-D3(BJ)": 1.94}, "band_edges_from_the_vacuum_eV": {"r²SCAN+rVV10": {"highest_filled": -4.89, "lowest_empty": -3.41}, "HSE06-D3(BJ)": {"highest_filled": -5.05, "lowest_empty": -3.11}}, "dipole_e_Å": -0.3}, {"state": "the arriving gas", "is": "a molecule of CBr₄", "lengths_Å": {"C125–Br126": 1.94}, "bonded_neighbours_Å": {"C125": "Br126 1.94, Br127 1.94, Br129 1.94, Br128 1.94", "Br126": "C125 1.94"}, "bader_charges_e": {"C125": -0.02, "Br126": 0.01}, "homo_lumo_gap_eV": {"r²SCAN+rVV10": 3.76, "HSE06-D3(BJ)": 4.81}}, {"state": "the adsorbed complex", "is": "a minimum off the path, the lowest that was found with the gas whole, which may lie at another site", "energy_eV": -0.77, "lengths_Å": {"C125–Br126": 2.0, "Br126–Ga2": 2.72, "Br129–P1": 2.82}, "bonded_neighbours_Å": {"P1": "Ga7 2.39, Ga6 2.39, Ga4 2.40, Br129 2.82", "Ga2": "P3 2.41, Ga11 2.51, Ga10 2.52, Br126 2.72", "C125": "Br128 1.93, Br127 1.94, Br126 2.00, Br129 2.02", "Br126": "C125 2.00, Ga2 2.72", "Br129": "C125 2.02, P1 2.82"}, "bader_charges_e": {"P1": -0.75, "Ga2": 0.49, "C125": -0.05, "Br126": -0.08, "Br129": -0.02, "sum over the atoms from the gas": -0.21}, "gap_eV": {"r²SCAN+rVV10": 1.47, "HSE06-D3(BJ)": 1.94}, "dipole_e_Å": -0.39, "other_bonds_since_the_reactants": "P1–Br129 formed"}, {"state": "the surface after the step", "is": "a minimum", "energy_eV": -2.75, "lengths_Å": {"C125–P3": 1.85, "Br126–Ga2": 2.33, "C125–Br126": 4.11}, "bonded_neighbours_Å": {"Ga2": "Br126 2.33, Ga11 2.50, Ga10 2.51, P3 2.56", "P3": "C125 1.85, Ga14 2.44, Ga15 2.45, Ga2 2.56", "C125": "P3 1.85, Br129 1.94, Br128 1.95, Br127 2.02", "Br126": "Ga2 2.33"}, "bader_charges_e": {"Ga2": 0.65, "P3": 0.01, "C125": -0.51, "Br126": -0.57, "sum over the atoms from the gas": -1.29}, "gap_eV": {"r²SCAN+rVV10": 1.42, "HSE06-D3(BJ)": 1.89}, "band_edges_from_the_vacuum_eV": {"r²SCAN+rVV10": {"highest_filled": -5.31, "lowest_empty": -3.89}, "HSE06-D3(BJ)": {"highest_filled": -5.49, "lowest_empty": -3.6}}, "dipole_e_Å": -0.83}]}, "structures": {"about": "Positions in Å of the reacting groups and the atoms that hold them, with the vacuum along +z. The slab is periodic in its plane, so two bonded atoms may be printed a cell apart. The minima and saddles are r²SCAN+rVV10's.", "the surface before the step": "Ga2 7.75 6.79 14.72; P3 7.75 9.13 15.11; Ga10 5.62 5.82 13.80; Ga11 9.88 5.84 13.79; Ga14 5.94 9.54 13.61; Ga15 9.56 9.52 13.61", "the surface after the step": "Ga2 7.77 6.35 15.16; P3 7.72 8.89 14.89; Ga10 5.72 5.80 13.82; Ga11 9.79 5.83 13.79; Ga14 5.76 9.53 13.57; Ga15 9.71 9.54 13.61; C125 7.55 9.81 16.49; Br126 7.92 5.82 17.42; Br127 7.09 11.73 16.04; Br128 6.05 9.09 17.51; Br129 9.19 9.75 17.52"}, "run_times": ["relaxations with the learned potential PET-MAD and D3(BJ) (124 atoms): 48 s on 8 vCPUs (Intel Xeon).", "search for the step's paths with the learned potential PET-MAD and D3(BJ), 2 runs (129 atoms): 7,437 to 12,615 s each on 16 vCPUs (AMD EPYC, Intel Xeon).", "r²SCAN+rVV10 relaxation in our DFT code, with the learned potential PET-MAD choosing the steps, 8 runs (124 to 129 atoms): 59 to 563 s each on 16 vCPUs (AMD EPYC, Intel Xeon, Intel Xeon Platinum 8488C).", "r²SCAN+rVV10 single point in our DFT code, with a search for lower electronic states, 8 runs (124 to 129 atoms): 145 to 500 s each on 16 vCPUs (AMD EPYC, Intel Xeon).", "r²SCAN+rVV10 relaxation of a molecule in our DFT code, with the learned potential PET-MAD choosing the steps (5 atoms): 15 s on 8 vCPUs (AMD EPYC).", "r²SCAN+rVV10 single point of a molecule in our DFT code, with a search for lower electronic states (5 atoms): 13 s on 8 vCPUs (AMD EPYC).", "r²SCAN+rVV10 search for saddles and their ends in our DFT code, with the learned potential PET-MAD choosing the steps, 2 runs (129 atoms): 6,353 to 22,274 s each on 16 vCPUs (AMD EPYC, Intel Xeon).", "search for the lowest product with the learned potential PET-MAD and D3(BJ) (129 atoms): 288 s on 16 vCPUs (AMD EPYC).", "rev-vdW-DF2 single point of a molecule in our DFT code, with a search for lower electronic states (5 atoms): 54 s on 8 vCPUs (Intel Xeon).", "RPBE single point of a molecule in our DFT code, with a search for lower electronic states (5 atoms): 26 s on 8 vCPUs (Intel Xeon).", "HSE06-D3(BJ) single point of a molecule in our DFT code, with a search for lower electronic states (5 atoms): 25 s on 8 vCPUs (AMD EPYC 9755).", "ωB97M-V single point of a molecule in our DFT code, with a search for lower electronic states (5 atoms): 89 s on 8 vCPUs (AMD EPYC 9755).", "rev-vdW-DF2 single point in our DFT code, with a search for lower electronic states, 4 runs (124 to 129 atoms): 118 to 290 s each on 16 vCPUs (AMD EPYC, Intel Xeon).", "RPBE single point in our DFT code, with a search for lower electronic states, 4 runs (124 to 129 atoms): 94 to 305 s each on 16 vCPUs (AMD EPYC, Intel Xeon).", "HSE06-D3(BJ) single point in our DFT code, with a search for lower electronic states (124 atoms): 2,328 s on 16 vCPUs (Intel Xeon).", "a run of our DFT code that needed more memory (124 atoms): 1,418 s on 16 vCPUs (AMD EPYC).", "ωB97M-V single point in our DFT code, with a search for lower electronic states (124 atoms): 3,882 s on 32 vCPUs (Intel Xeon).", "HSE06-D3(BJ) single point in our DFT code, with a search for lower electronic states, 3 runs (129 atoms): 30 to 31 s each on one H100.", "ωB97M-V single point in our DFT code, with a search for lower electronic states, 3 runs (129 atoms): 86 to 96 s each on one H100.", "r²SCAN+rVV10 force constants by finite differences in our DFT code, 4 runs (124 to 129 atoms): 678 to 2,889 s each on 16 vCPUs (AMD EPYC, Intel Xeon, Intel Xeon 6975P-C).", "r²SCAN+rVV10 force constants by finite differences in our DFT code (5 atoms): 112 s on 8 vCPUs (AMD EPYC 9755)."]}